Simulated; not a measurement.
{"formula": "C14H26N2O12Zn", "space_group": "P-1", "property": "Seebeck coefficient against doping and temperature", "of": {"carriers": "electrons"}, "method": {"name": "Boltzmann equation at a constant relaxation time, on r²SCAN's bands with spin–orbit coupling and without rVV10", "program": "The DFT code and BoltzTraP2 26.3.1", "known_error": "In our only tests with gaps over 1 eV in r²SCAN, on three oxides and TiCoSb, whose gaps reach 2.2 eV, it fell short of all 14 measured coefficients, typically by a third. Our checks add no k-points between the lines that a note describes, so a value can occasionally be off by several times what they show, above all where many bands cross near an edge, as in a supercell."}, "notes": ["Each mass is that of one parabolic band with as many electrons and the same conductivity or Seebeck coefficient.", "While one sign of carrier conducts, the coefficient depends on how the relaxation time changes with energy, and not on its length. The second set of values has scattering in proportion to the density of states, which in doped crystals missed measurements by more, nearly always falling short, and sometimes had the wrong sign.", "The highest power factor is sought among the dopings of 10¹⁷ to 10²¹ per cm³ that give the coefficient the carriers' own sign, and leave the Fermi level within 0.5 eV of the gap.", "Doping only moves the Fermi level in the static crystal's bands, which is crude at 10²¹ per cm³. Phonon drag and polarons are left out, and whether the crystal can be so doped or so heated isn't calculated.", "The remaining notes are on the crystal's structure and ground state.", "The gap in r²SCAN+rVV10 is typically 20 to 30% too narrow, by our tests."], "caution": "Some of these results are doubtful; see the notes after them.", "structure": {"cell": {"a": 6.74, "b": 7.759, "c": 9.667, "alpha": 79.62, "beta": 86.19, "gamma": 71.97}, "sites": [["N", "2i", 0.0388, 0.8066, 0.188], ["H", "2i", 0.0759, -0.0158, 0.6957], ["H", "2i", 0.1064, 0.1851, 0.4752], ["H", "2i", 0.1223, 0.357, 0.299], ["H", "2i", 0.145, 0.5798, 0.0892], ["H", "2i", 0.2412, 0.0893, 0.1724], ["H", "2i", 0.2418, 0.1961, 0.0182], ["H", "2i", 0.3093, 0.7663, 0.8671], ["H", "2i", 0.3996, 0.8166, 0.997], ["H", "2i", 0.3815, 0.3817, 0.8395], ["H", "2i", 0.4022, 0.9058, 0.4069], ["H", "2i", 0.4176, 0.3694, 0.6092], ["H", "2i", 0.4463, 0.1739, 0.8128], ["H", "2i", 0.5016, 0.0537, 0.3318], ["Zn", "1a", 0, 0, 0], ["C", "2i", 0.0081, 0.5638, 0.4348], ["C", "2i", 0.0293, 0.1317, 0.6916], ["C", "2i", 0.047, 0.2465, 0.5676], ["C", "2i", 0.0787, 0.5009, 0.3082], ["C", "2i", 0.0923, 0.6254, 0.1888], ["C", "2i", 0.3972, 0.6462, 0.6458], ["C", "2i", 0.4527, 0.4946, 0.5625], ["O", "2i", 0.1497, 0.1591, 0.0936], ["O", "2i", 0.2923, 0.8652, 0.9237], ["O", "2i", 0.3512, 0.6036, 0.774], ["O", "2i", 0.4005, 0.8045, 0.5879], ["O", "2i", 0.4038, 0.2521, 0.8855], ["O", "2i", 0.4225, 0.9728, 0.3131]], "relaxed_in": "r²SCAN+rVV10", "starting_structure": "a measured one from the Crystallography Open Database"}, "values": {"net_doping_per_cm3": [1e+18, 1e+19, 1e+20, 1e+21], "seebeck_coefficient_microvolt_per_K": {"300 K": [-708, -509, -310, -99], "600 K": [-731, -532, -332, -119], "900 K": [-735, -536, -336, -120]}, "seebeck_coefficient_with_scattering_by_density_of_states_microvolt_per_K": {"300 K": [-744, -545, -345, -130], "600 K": [-755, -557, -357, -138], "900 K": [-751, -552, -352, -133]}, "seebeck_coefficient_by_axis_microvolt_per_K": {"best conducting": {"300 K": [-710, -512, -312, -100], "600 K": [-732, -533, -333, -119], "900 K": [-735, -537, -337, -120]}, "second": {"300 K": [-647, -448, -248, -48], "600 K": [-694, -496, -297, -101], "900 K": [-719, -521, -322, -120]}, "third": {"300 K": [-718, -519, -320, -109], "600 K": [-751, -553, -353, -142], "900 K": [-759, -560, -360, -148]}}, "conductivity_over_relaxation_time_1e18_per_ohm_m_s": {"300 K": [0.005, 0.05, 0.49, 4.7], "600 K": [0.0045, 0.045, 0.44, 4.1], "900 K": [0.0039, 0.039, 0.39, 3.5]}, "conductivity_over_relaxation_time_by_axis_1e18_per_ohm_m_s": {"best conducting": {"300 K": [0.014, 0.14, 1.4, 14], "600 K": [0.013, 0.13, 1.3, 12], "900 K": [0.011, 0.11, 1.1, 10]}, "second": {"300 K": [0.00061, 0.006, 0.057, 0.32], "600 K": [0.00036, 0.0036, 0.035, 0.26], "900 K": [0.00028, 0.0028, 0.028, 0.23]}, "third": {"300 K": [6.6e-05, 0.00066, 0.0065, 0.064], "600 K": [6.7e-05, 0.00067, 0.0066, 0.065], "900 K": [6.5e-05, 0.00065, 0.0065, 0.062]}}, "fermi_level_above_the_conduction_band_bottom_eV": {"300 K": [-0.17, -0.11, -0.05, 0.04], "600 K": [-0.36, -0.24, -0.12, 0.03], "900 K": [-0.57, -0.39, -0.21, 0.01]}, "conductivity_mass_in_electron_masses": {"300 K": [5.7, 5.7, 5.7, 6.0], "600 K": [6.3, 6.3, 6.3, 6.8], "900 K": [7.2, 7.2, 7.3, 8.1]}, "seebeck_mass_in_electron_masses": {"300 K": [5.3, 5.2, 5.1, 3.5], "600 K": [3.1, 3.1, 3.1, 2.2], "900 K": [2.2, 2.2, 2.1, 1.5]}, "highest_power_factor_over_relaxation_time_1e10_W_per_m_K2_s": {"300 K": 6.7, "600 K": 7.6, "900 K": 6.8}, "doping_at_that_power_factor_per_cm3": {"300 K": 4e+20, "600 K": 5e+20, "900 K": 5e+20}, "seebeck_coefficient_at_that_power_factor_microvolt_per_K": {"300 K": -186, "600 K": -194, "900 K": -198}, "gap_of_these_bands_eV": 2.88}, "ground_state": {"method": "r²SCAN+rVV10", "program": "dft", "energy_above_hull_meV_per_atom": 115, "magnetic_order": "none"}, "notes_on_the_results": {"notes": ["The electrons are so heavy that they may hop rather than move in bands, which the calculation assumes.", "The bands have a gap of 2.88 eV, against a gap of 2.89 eV without spin–orbit coupling.", "Within 0.3 eV of their bottom, the conduction bands have minima at the zone-boundary point k = (0.5, 0.5, 0.5) (one valley). Here k is in the reciprocal axes of the conventional cell. Valleys with a barrier of under 15 meV between them count as one. Where two bands cross, the interpolation can make the crossing look like a valley.", "The sums count the calculated bands' states within 1.2 eV of the band edges, with BoltzTraP2's limit on the Fermi function's argument (fd._FD_XMAX) set to 60. For the second set, our script finds the mean squared velocity at each energy in bins of 0.005 meV, on up to eight randomly shifted k-meshes.", "BoltzTraP2 interpolated the bands from 333 k-points that symmetry leaves distinct, and misses further points near the edges by about 1 meV. The crystal's lattice planes lie up to 9.5 Å apart, so each k-point near a band edge was put on a line of 12 across the zone, at right angles to those planes. As a check, the sums were repeated with lines of half as many, and with a Fourier series that is smoother from one line to the next, each time with other random shifts. That changes the given tables of Seebeck coefficients and conductivities by 1% or less, with a coefficient's size taken as at least 86 μV/K and at most 500.", "The values without an axis are for grains of all orientations side by side. In so low a symmetry the axes are the conductivity's principal ones, which are found anew at each doping and temperature. It can conduct under 5% as well along the second and along the third as it does at best, so the coefficient there is of little use.", "The remaining notes are on the crystal's structure and ground state.", "Its volume ends 6% smaller than in the measured structure from which it began. The calculation leaves out thermal and zero-point expansion."]}, "run_times": {"this_property": ["r²SCAN single point, 2 runs (55 atoms): 9 s (24 k-points) and 21 s (90 k-points) on 16 vCPUs (AMD EPYC).", "r²SCAN single point with band energies, 2 runs (55 atoms, 24 k-points): 17 s (bands at 59 k-points) and 23 s (bands at 107 k-points) on 16 vCPUs (AMD EPYC).", "r²SCAN+SOC single point with band energies, 2 runs (55 atoms, 24 k-points): 76 s (bands at 46 k-points) and 91 s (bands at 101 k-points) on 16 vCPUs (Intel Xeon).", "r²SCAN+SOC single point with band energies, 2 runs (55 atoms, 24 k-points, bands at 116 k-points): 2.8 to 3.6 min each on 16 vCPUs (Intel Xeon).", "BoltzTraP2, band interpolation and Boltzmann transport, 3 runs (55 atoms, 14 bands): from 15 s (168 irreducible k-points) to 16 s (333 irreducible k-points) on 4 vCPUs (Intel Xeon), summing to 46 s.", "BoltzTraP2, band interpolation and search for valleys (55 atoms, 14 bands, 107 irreducible k-points): 3 s on 4 vCPUs (Intel Xeon).", "Together these used 2.8 vCPU-hours."]}}